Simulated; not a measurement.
{"formula": "Al2Si4O10(O2)", "space_group": "P-1", "property": "dielectric response", "method": {"name": "r²SCAN perturbation theory for the field, and r²SCAN+rVV10 finite displacements for the vibrations, at 0 K", "program": "dft", "known_error": "In our tests against measurements, in r²SCAN, electronic permittivities of main-group and closed-shell compounds were typically 4% too high (65 crystals), and static ones under 20 were 4% off (85, mostly measured at room temperature)."}, "notes": ["The indices and the reflectance, at normal incidence, hold well below the gap and above the vibrations, and the polarisability is by Clausius and Mossotti's relation. A single permittivity is a mean over directions, and the single index and the reflectance follow from the mean electronic permittivity. The principal indices are listed lowest first, and the birefringence is their spread.", "Tensors have x along a and y in the plane of a and b, and a Born tensor is that of the atom at its site's listed position, with a row for each direction of the field. An element's sites are numbered in the structure's order.", "The listed frequencies are harmonic, at Γ and transverse, with each degenerate set given once. Stability away from Γ wasn't calculated.", "The remaining notes are on the crystal's structure and ground state.", "The gap in r²SCAN+rVV10 is typically 20 to 30% too narrow, by our tests."], "values": {"static_permittivity": 4.68, "electronic_permittivity": 2.41, "ionic_permittivity": 2.27, "refractive_index": 1.55, "principal_refractive_indices": [1.545, 1.555, 1.561], "birefringence": 0.016, "reflectance_below_the_gap": 0.047, "electronic_polarisability_Å3_per_formula_unit": 16.4, "static_permittivity_tensor": [[4.64, -0.3, -0.23], [-0.3, 5.02, 0.48], [-0.23, 0.48, 4.39]], "electronic_permittivity_tensor": [[2.42, -0.01, 0.01], [-0.01, 2.43, 0], [0.01, 0, 2.39]], "born_charges_e": [{"site": "Al", "mean": 2.72, "tensor": [[2.85, -0.02, -0.13], [-0.02, 2.88, 0.23], [-0.1, 0.17, 2.44]]}, {"site": "Si1", "mean": 3.28, "tensor": [[3.44, -0.1, -0.11], [0.19, 3.45, 0.01], [-0.14, 0.08, 2.96]]}, {"site": "Si2", "mean": 3.31, "tensor": [[3.46, 0.14, 0.1], [-0.15, 3.41, 0.08], [0.1, 0.06, 3.07]]}, {"site": "O1", "mean": -0.91, "tensor": [[-1.25, -0.33, 0.05], [-0.33, -0.87, -0.09], [0.04, -0.07, -0.62]]}, {"site": "O2", "mean": -1.63, "tensor": [[-2.19, 0.72, 0], [0.73, -1.47, 0.01], [-0.02, 0.02, -1.23]]}, {"site": "O3", "mean": -1.69, "tensor": [[-1.2, 0.07, 0.29], [0.06, -1.83, 0.05], [0.31, 0.04, -2.04]]}, {"site": "O4", "mean": -1.66, "tensor": [[-1.01, 0.05, -0.04], [0.05, -2.62, -0.01], [-0.06, -0.01, -1.37]]}, {"site": "O5", "mean": -1.73, "tensor": [[-2.49, -0.83, 0.04], [-0.83, -1.54, -0.05], [0.06, -0.06, -1.17]]}, {"site": "O6", "mean": -1.69, "tensor": [[-1.61, 0.3, -0.2], [0.31, -1.42, -0.24], [-0.19, -0.23, -2.04]]}], "infrared_active_frequencies_cm-1": [147, 158, 168, 213, 230, 306, 343, 356, 418, 426, 432, 463, 492, 585, 640, 692, 724, 802, 829, 870, 928, 1045, 1066, 1123], "permittivity_that_each_adds": [0.09, 0.04, 0.01, 0.02, 0.05, 0.14, 0.03, 0.01, 0.19, 0.03, 0.12, 0.31, 0.19, 0.27, 0.09, 0.05, 0.03, 0.02, 0.01, 0.02, 0.2, 0.18, 0.14, 0.04], "other_optical_frequencies_cm-1": [105, 113, 163, 205, 261, 291, 306, 310, 380, 392, 399, 415, 456, 512, 513, 556, 568, 656, 704, 807, 834, 839, 960, 1047, 1067, 1082, 1126], "highest_polar_longitudinal_frequency_cm-1": 1221}, "structure": {"cell": {"a": 5.214, "b": 5.222, "c": 9.274, "alpha": 85.96, "beta": 79.53, "gamma": 60.08}, "sites": [["Al", "2i", 0.1857, 0.1854, -0.0002], ["Si", "2i", 0.2394, 0.5065, 0.7033], ["Si", "2i", 0.4151, 0.1499, 0.2978], ["O", "2i", 0.0569, 0.9217, 0.072], ["O", "2i", 0.0624, 0.2839, 0.3643], ["O", "2i", 0.1394, 0.4959, 0.8802], ["O", "2i", 0.3937, 0.174, 0.6367], ["O", "2i", 0.4724, 0.6288, 0.6655], ["O", "2i", 0.4591, 0.1028, 0.1205]], "relaxed_in": "r²SCAN+rVV10", "starting_structure": "a calculated one from the Alexandria database"}, "ground_state": {"method": "r²SCAN+rVV10", "program": "dft", "energy_above_hull_meV_per_atom": 82, "magnetic_order": "none"}, "notes_on_the_results": {"notes": ["Light that passes straight through the layers has indices of 1.554 and 1.561, which differ by 0.006.", "For a field straight across the layers the static permittivity is 4.39. Of the 2.27 that the ions add to the mean permittivity, 0.31 comes from the vibration at 463 cm⁻¹ (kinetic energy 49% O and 48% Al), 0.27 from that at 585 cm⁻¹ (77% O and 20% Al) and 0.20 from that at 928 cm⁻¹ (71% O and 26% Si). The lowest vibration that adds 0.1 or more is at 306 cm⁻¹ (71% O and 25% Al), and adds 0.14. The polar vibrations' mean frequency, weighted by what each adds and taken over inverse squares, is 446 cm⁻¹. That leaves out those under 158 cm⁻¹, which together add only 0.09.", "The lowest optical vibration's kinetic energy is 52% O and 47% Si, and the highest one's 89% O and 11% Si.", "The structure's symmetry forbids piezoelectricity."]}, "run_times": {"this_property": ["r²SCAN+rVV10 finite-difference Γ-point phonons with their ground state (18 atoms, 60 k-points): 3.1 min on 16 vCPUs (AMD EPYC).", "r²SCAN DFPT permittivity and Born charges with their ground state (18 atoms, 60 k-points, further k-points of its own for the field's response): 16 s on 4 vCPUs (Intel Xeon 6975P-C).", "Together these used 51 vCPU-minutes."]}}